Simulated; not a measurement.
{"formula": "ZnSiAs2", "space_group": "I-42d", "property": "point defect", "of": {"defect": "As vacancy"}, "method": {"name": "r²SCAN supercell at one k-point, searched from several starting structures in PBEsol, corrected for its size, and set against HSE06's band edges", "program": "VASP 6.6.1, with our DFT code for the band edges and the permittivity, and pydefect 0.10.1 for the correction", "known_error": "Seven anion vacancies' levels were 0.6 eV from measured ones on average; formation energies were 0.5 eV off for Schottky and Frenkel pairs, nearly all in halides, and a like calculation of neutral oxygen vacancies was 0.8 eV off."}, "notes": ["The remaining notes are on the crystal's structure and ground state.", "The gap in r²SCAN is typically 20 to 30% too narrow, by our tests."], "caution": "Some of these results are doubtful; see the notes after them.", "values": {"host_band_gap_eV": 1.77, "stable_charges": [1, 0, -1, -2, -3], "transition_levels": [{"charges": "+1/0", "above_valence_band_eV": 0.53, "below_conduction_band_eV": 1.23}, {"charges": "0/-1", "above_valence_band_eV": 0.57, "below_conduction_band_eV": 1.2}, {"charges": "-1/-2", "above_valence_band_eV": 1.32, "below_conduction_band_eV": 0.45}, {"charges": "-2/-3", "above_valence_band_eV": 1.73, "below_conduction_band_eV": 0.04}], "formation_energy_with_fermi_level_at_valence_band_top_eV": {"+1": 2.0, "0": 2.53, "-1": 3.1, "-2": 4.43, "-3": 6.16}, "formation_energy_with_fermi_level_in_mid_gap_eV": 2.22, "growth_for_these_energies": {"favours_the_defect": "most", "chemical_potentials_from_elements_at_0_K_eV": {"As": -0.56}, "in_equilibrium_with": ["elemental Si", "elemental Zn"]}, "opposite_growth": {"chemical_potentials_from_elements_at_0_K_eV": {"As": 0.0}, "in_equilibrium_with": ["elemental As"], "adds_to_formation_energy_eV": 0.56}, "unpaired_electrons": {"+1": 0, "0": 1, "-1": 0, "-2": 1, "-3": 0}, "capture_of_a_carrier": {"charge_before": 0, "captures": "electron", "zero_phonon_line_eV": 1.2, "relaxation_energy_eV": 0.68, "mean_phonon_energy_meV": null, "huang_rhys_factor": null, "classical_barrier_to_nonradiative_capture_eV": null, "emission_peak_if_radiative_eV": 0.52, "emission_width_at_300_K_eV": 0.45}}, "structure": {"cell": {"a": 5.606, "c": 10.926}, "sites": [["Zn", "4a", 0, 0, 0], ["Si", "4b", 0, 0, 0.5], ["As", "8d", 0.2628, 0.25, 0.125]], "relaxed_in": "r²SCAN", "starting_structure": "a calculated one from the Materials Project"}, "ground_state": {"method": "r²SCAN", "program": "our DFT code", "energy_above_hull_meV_per_atom": 0, "magnetic_order": "none"}, "notes_on_the_results": {"notes": ["Charges from +3 to −3 were calculated, in a supercell of 48 atoms whose images lie 10.4 Å apart. There, at one mean-value k-point, away from Γ, VASP relaxed 21 defect structures with PBEsol, and then, with r²SCAN, the best at each charge that the defect held. A relaxation stops, often at its first step in the second functional, once it is predicted to gain under 4 meV more in the first or 8 meV in the second, and that gain is counted. One that runs out of steps may have up to 50 meV left. The size correction (after Kumagai and Oba) uses a static permittivity of 12.6.", "Aligned by the mean electrostatic potential, HSE06's valence-band top lies 0.22 eV below r²SCAN's, and its conduction-band bottom 0.12 eV above r²SCAN's, whose gap is 1.43 eV with the supercell's settings. Unless it is said below, a deep level stays put while those edges move, so its depth changes by that edge's shift.", "At a charge of +1, its 2 nearest Si (at first 2.37 Å away) move about 0.2 Å inwards, and its 2 nearest Zn (at first 2.45 Å away) move about 0.35 Å outwards. At a charge of 0, with one unpaired electron and 47% of the atoms' spin on two Si, its 2 nearest Si (at first 2.37 Å away) move about 0.25 Å inwards, and its 2 nearest Zn (at first 2.45 Å away) move about 0.3 Å outwards. At a charge of −1, one Zn atom nearby moves 1.6 Å towards the site, and then has 2 Si at 2.45 to 2.56 Å and 1 As at 2.77 Å. At a charge of −2, with one unpaired electron and 45% of the atoms' spin on two Zn, one Zn atom nearby moves 2.6 Å, into the empty site, and then has 2 Si at 2.35 Å and 1 Zn at 2.47 Å. At a charge of −3, one Zn atom nearby moves 2.6 Å, into the empty site, and then has 1 Zn at 2.32 Å and 2 Si at 2.32 to 2.35 Å.", "At a charge of 0 the defect can capture an electron from the conduction-band bottom, which frees 1.20 eV. The atoms then rearrange, by 16.7 amu^½ Å in mass-weighted distance, and give 0.68 eV to phonons, so the emission peaks at 0.52 eV. Of that relaxation, 0.07 eV is the correction for the cell's size, mostly for the ions' polarisation beyond it. The motion and its forces are only those within the cell. An atom moves by 1.5 Å or more, so that distance is too long if a like site lies nearer. By the forces that set off that motion, the phonons' mean energy is 16 meV, and so the Huang–Rhys factor is 42. That makes the band 0.24 eV wide at half its height in the cold, and 0.45 eV at 300 K. The two states' parabolas cross 0.10 eV up, which is the classical barrier to capture without light. Any error in HSE06's gap passes into these energies. One pair of parabolas doesn't describe so long a move, so the phonons' energy, the Huang–Rhys factor and the barrier can't be trusted. In our tests in GaN, this method's emission peaks were 0.15 to 0.9 eV too low.", "That near the conduction-band bottom, and at so high a charge, (−2/−3) may not lie in the gap at all, given the error of the correction for the cell's size.", "The size correction reaches 1.8 eV, so the energy at a charge of −3 is less sure. The level (−2/−3) lies inside r²SCAN's own conduction band, and would leave the gap if it moved with that edge to HSE06's. The charge 0 is stable by only 0.02 eV, which is within this method's error, so it may not be stable at all. At a charge of −2 and −3 it has in effect become Zn on As's site beside a vacancy of Zn. No barrier to that change was calculated, so a plain vacancy may persist, with other levels. Only the nearest neighbours are listed, so longer bonds may be left out."]}, "run_times": {"this_property": ["Our DFT code, r²SCAN single point (8 atoms, 75 k-points): 4 s on 4 vCPUs (AMD EPYC).", "Our DFT code, HSE06 single point with band energies (8 atoms, 5×5×5 k-mesh, bands at 3 k-points): 44 s on 16 vCPUs (AMD EPYC).", "Our DFT code, r²SCAN single point with band energies (8 atoms, 5×5×5 k-mesh, bands at 4 k-points): 4 s on 4 vCPUs (AMD EPYC).", "Our DFT code, r²SCAN DFPT Γ-point phonons, permittivity and Born charges with their ground state (8 atoms, 147 k-points, 9×9×9 k-mesh for the density and further k-points of its own for the field's response): 49 s on 16 vCPUs (AMD EPYC).", "pydefect, finite-size charge corrections, 24 runs: 2 s each on 4 vCPUs (AMD EPYC), summing to 48 s.", "Its runs, timed or not, include those on the perfect crystal, and any on an element, but not those behind its hull of competing phases."]}}